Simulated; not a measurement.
{"formula": "Ta5Ga2Al", "space_group": "I4/mcm", "property": "optical response and colour of a metal", "method": {"name": "r²SCAN", "program": "dft", "known_error": "In our tests on 21 metals, its reflectance near 633 nm missed the measured one by 4 percentage points in the median, but by 19 to 28 in copper, TiN and AuAl₂, and in an earlier test by 38 in VN."}, "notes": ["The spectrum is that of independent particles, without local fields or spin–orbit coupling. The free electrons' damping isn't calculated, but taken as 0.1 eV. The transitions between bands are smeared by 0.1 eV, and their lifetimes, which would smooth peaks and dips, are left out.", "A reflectance is a flat surface's at normal incidence, and the colour is that of its mirror reflection in daylight. They and ε are means over polarisations. The film is free-standing and has that mean ε, and the sunlight is AM1.5G. The sphere is far smaller than the wavelength, and a value for a range is a mean over photon energy.", "The lowest plasmon is taken as the first energy at which ε₁ rises through zero with an ε₂ under 2, or under 5 if that zero is sharp. The strongest peak of energy loss can lie far higher. Over 8 eV ε₁ often grazes zero, so the plasmon can be many eV wide, and another zero could have counted. Its energy hasn't been tested against measurement."], "values": {"unscreened_plasma_energy_of_free_electrons_eV": 2.81, "least_unscreened_plasma_energy_over_polarisations_eV": 2.07, "polarisation_of_plasmon_and_onset": "along c", "lowest_plasmon_eV": 20.13, "interband_onset_eV": null, "reflectance_percent": {"450 nm": 51, "550 nm": 51, "633 nm": 52, "650 nm": 53}, "permittivity_at_633_nm": {"ε1": 4.8, "ε2": 21}, "interband_ε2": {"0.5 eV": 77, "0.75 eV": 48, "1 eV": 31, "1.25 eV": 25, "1.5 eV": 26, "2 eV": 21, "3 eV": 20, "5 eV": 9.8}, "colour_CIELAB": {"L*": 76, "a*": 2, "b*": 0, "C*": 2}, "sunlight_absorbed_by_an_opaque_piece_percent": 45, "daylight_through_a_10_nm_film_percent": 22, "width_of_hyperbolic_range_eV": 0.0, "absorption_of_a_small_sphere_in_water_um2_per_um3": {"400 to 700 nm": 11, "700 to 1350 nm": 4.6}, "mean_interband_ε2_from_800_to_2500_nm": 38}, "structure": {"cell": {"a": 10.228, "c": 5.101}, "sites": [["Ta", "4b", 0, 0.5, 0.25], ["Ta", "16k", 0.0766, 0.2215, 0], ["Ga", "8h", 0.1647, 0.6647, 0], ["Al", "4a", 0, 0, 0.25]], "relaxed_in": "r²SCAN", "starting_structure": "a calculated one, made by putting other elements into a structure from the Materials Project or the Crystallography Open Database and relaxing it with the learned potential PET-OMat"}, "ground_state": {"method": "r²SCAN", "program": "dft", "energy_above_hull_meV_per_atom": 32, "magnetic_order": "none"}, "notes_on_the_results": {"notes": ["The free electrons' plasma energy is 2.81 eV (2.1 across c and 3.9 along c). The plasmon is given for light polarised along c, where the crystal conducts best. That polarisation's ε₁ first rises through zero at 1.25 eV, but with an ε₂ of 25 that is too damped to count as a plasmon. The lowest zero that is sharp, or has little loss, is the plasmon at 20.13 eV.", "For light polarised along c, the ε₂ of the transitions between bands is already over 1 at 0.3 eV, the lowest energy that is looked at, so no onset is given. A clear window, in which it stays under 1 just above the plasmon, is looked for only where the plasmon lies under 5 eV.", "The absorption of a small sphere of it in water has no strong, clear peak between 0.5 and 5 eV, but rises to 49 μm² per μm³ by 5 eV. The sphere's plasmon needs ε₁ near −3.5 and a small ε₂.", "From 3.90 eV to 4.61 eV, ε₁ is negative for one polarisation and positive for another, and that is the widest of several such stretches. But to count as hyperbolic it has to be larger in size than ε₂ in both, and no such range is 0.05 eV wide. Within that stretch it comes nearest at 4.16 eV, where ε is 1.0 + 11i across c and −1.9 + 13i along c."]}, "run_times": {"this_property": ["r²SCAN single point with independent-particle optics (16 atoms, 320 k-points, 80-point k-mesh for the optics, 225 bands, k·p interpolation between the k-points): 2.6 min on 4 vCPUs (AMD EPYC)."]}}